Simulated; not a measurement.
{"series": "Permittivity and gap: rock-salt MgO with n times 1 Be for Mg, with its cations in a quasi-random order, as a (111) film at +2% biaxial strain", "what_changes": "the share", "about": "These values are gathered from the members' own records, and the series may have further members that aren't given here. A pair of members is compared in the methods that have both. The methods disagree on it if two put it in opposite orders, each by more than any stated margin, and it's otherwise too close to tell if one is within that margin. Signs are counted likewise. A percentage is null where the mean size is within the margin. Agreement between methods doesn't show that they're right.", "quantities": [{"quantity": "1000 over the static permittivity normal to the film", "methods_and_checks": [{"for": ["n = 0"], "about": "DFT in VASP at 0 K, in small ordered cells, from structures that the learned potential PET-MAD proposed. Each functional has its own relaxations. Of the checks against measurements that bear on such cells, r²SCAN+rVV10 passed 2 and missed 1, as the members' records say. Measured films of about Mg₁₃Be₃O₁₆ have a permittivity of 18 (Lee and others), nearly twice MgO's, which this method misses: r²SCAN+rVV10 gives about 9.6, against MgO's 9.5."}, {"for": ["n = 1 in 16 formula units, Mg₁₅BeO₁₆", "n = 2 in 16 formula units, Mg₁₄Be₂O₁₆", "n = 4 in 16 formula units, Mg₁₂Be₄O₁₆"], "about": "DFT in VASP at 0 K, in small ordered cells, from structures that the learned potential PET-MAD proposed. Each functional has its own relaxations. Of the checks against measurements that bear on such cells, r²SCAN+rVV10 passed 2 and missed 2, as the members' records say. It missed the check of changes with doping and alloying. A doped cell is one arrangement in one shape of cell, either of which can decide the sign of a change. Measured films of about Mg₁₃Be₃O₁₆ have a permittivity of 18 (Lee and others), nearly twice MgO's, which this method misses: r²SCAN+rVV10 gives about 9.6, against MgO's 9.5."}], "members": [{"member": "n = 0", "r²SCAN+rVV10": 96.2, "PBEsol": 89.6, "LDA": 96.5}, {"member": "n = 1 in 16 formula units, Mg₁₅BeO₁₆", "note": "By formal charges, its ions' shifts give a polarisation in µC/cm² of 12.7 in r²SCAN+rVV10, 12.5 in PBEsol and 12.1 in the LDA.", "r²SCAN+rVV10": 96.8, "PBEsol": 90.5, "LDA": 96.8}, {"member": "n = 2 in 16 formula units, Mg₁₄Be₂O₁₆", "note": "By formal charges, its ions' shifts give a polarisation in µC/cm² of 21 in r²SCAN+rVV10, 20.7 in PBEsol and 20.4 in the LDA.", "r²SCAN+rVV10": 98.7, "PBEsol": 92.6, "LDA": 98.9}, {"member": "n = 4 in 16 formula units, Mg₁₂Be₄O₁₆", "note": "As the cell repeats, its added Be atoms form endless rows of sites under 4 Å apart. By formal charges, its ions' shifts give a polarisation in µC/cm² of 54.1 in r²SCAN+rVV10, 53.3 in PBEsol and 52.8 in the LDA. Its own record lists a doubt.", "r²SCAN+rVV10": 103.9, "PBEsol": 98.1, "LDA": 104.4}], "agreement": {"margin": 0.8, "all methods": {"on_each_member's_sign": {"agree": 4, "disagree": 0}, "on_each_pair's_order": {"agree": 5, "disagree": 0, "too_close_to_tell": 1}}, "PBEsol against r²SCAN+rVV10": {"on_each_member's_sign": {"agree": 4, "disagree": 0}, "on_each_pair's_order": {"agree": 5, "disagree": 0, "too_close_to_tell": 1}, "mean_difference": -6.2, "mean_absolute_difference_as_percent_of_the_mean_size": 6.3, "mean_absolute_difference_in_changes_between_members_as_percent_of_their_mean_size": 10.4}, "LDA against r²SCAN+rVV10": {"on_each_member's_sign": {"agree": 4, "disagree": 0}, "on_each_pair's_order": {"agree": 5, "disagree": 0, "too_close_to_tell": 1}, "mean_difference": 0.25, "mean_absolute_difference_as_percent_of_the_mean_size": 0.3, "mean_absolute_difference_in_changes_between_members_as_percent_of_their_mean_size": 6.4}}}, {"quantity": "1000 over the mean static permittivity", "methods_and_checks": [{"for": ["n = 0"], "about": "DFT in VASP at 0 K, in small ordered cells, from structures that the learned potential PET-MAD proposed. Each functional has its own relaxations. Of the checks against measurements that bear on such cells, r²SCAN+rVV10 passed 2 and missed 1, as the members' records say. Measured films of about Mg₁₃Be₃O₁₆ have a permittivity of 18 (Lee and others), nearly twice MgO's, which this method misses: r²SCAN+rVV10 gives about 9.6, against MgO's 9.5."}, {"for": ["n = 1 in 16 formula units, Mg₁₅BeO₁₆", "n = 2 in 16 formula units, Mg₁₄Be₂O₁₆", "n = 4 in 16 formula units, Mg₁₂Be₄O₁₆"], "about": "DFT in VASP at 0 K, in small ordered cells, from structures that the learned potential PET-MAD proposed. Each functional has its own relaxations. Of the checks against measurements that bear on such cells, r²SCAN+rVV10 passed 2 and missed 2, as the members' records say. It missed the check of changes with doping and alloying. A doped cell is one arrangement in one shape of cell, either of which can decide the sign of a change. Measured films of about Mg₁₃Be₃O₁₆ have a permittivity of 18 (Lee and others), nearly twice MgO's, which this method misses: r²SCAN+rVV10 gives about 9.6, against MgO's 9.5."}], "members": [{"member": "n = 0", "r²SCAN+rVV10": 95.5, "PBEsol": 88.8, "LDA": 96.0}, {"member": "n = 1 in 16 formula units, Mg₁₅BeO₁₆", "note": "By formal charges, its ions' shifts give a polarisation in µC/cm² of 12.7 in r²SCAN+rVV10, 12.5 in PBEsol and 12.1 in the LDA.", "r²SCAN+rVV10": 95.5, "PBEsol": 89.2, "LDA": 95.4}, {"member": "n = 2 in 16 formula units, Mg₁₄Be₂O₁₆", "note": "By formal charges, its ions' shifts give a polarisation in µC/cm² of 21 in r²SCAN+rVV10, 20.7 in PBEsol and 20.4 in the LDA.", "r²SCAN+rVV10": 96.7, "PBEsol": 90.7, "LDA": 96.8}, {"member": "n = 4 in 16 formula units, Mg₁₂Be₄O₁₆", "note": "As the cell repeats, its added Be atoms form endless rows of sites under 4 Å apart. By formal charges, its ions' shifts give a polarisation in µC/cm² of 54.1 in r²SCAN+rVV10, 53.3 in PBEsol and 52.8 in the LDA. Its own record lists a doubt.", "r²SCAN+rVV10": 98.5, "PBEsol": 92.7, "LDA": 98.1}], "agreement": {"margin": 0.8, "all methods": {"on_each_member's_sign": {"agree": 4, "disagree": 0}, "on_each_pair's_order": {"agree": 4, "disagree": 0, "too_close_to_tell": 2}}, "PBEsol against r²SCAN+rVV10": {"on_each_member's_sign": {"agree": 4, "disagree": 0}, "on_each_pair's_order": {"agree": 5, "disagree": 0, "too_close_to_tell": 1}, "mean_difference": -6.2, "mean_absolute_difference_as_percent_of_the_mean_size": 6.4, "mean_absolute_difference_in_changes_between_members_as_percent_of_their_mean_size": 29.4}, "LDA against r²SCAN+rVV10": {"on_each_member's_sign": {"agree": 4, "disagree": 0}, "on_each_pair's_order": {"agree": 4, "disagree": 0, "too_close_to_tell": 2}, "mean_difference": 0.025, "mean_absolute_difference_as_percent_of_the_mean_size": 0.3, "mean_absolute_difference_in_changes_between_members_as_percent_of_their_mean_size": 28.4}}}, {"quantity": "the permittivity between fields of ±1 MV/cm normal to the film", "methods_and_checks": [{"for": ["n = 0"], "about": "DFT in VASP at 0 K, in small ordered cells, from structures that the learned potential PET-MAD proposed. Each functional has its own relaxations. For such cells it has no check against measurements."}, {"for": ["n = 1 in 16 formula units, Mg₁₅BeO₁₆", "n = 2 in 16 formula units, Mg₁₄Be₂O₁₆", "n = 4 in 16 formula units, Mg₁₂Be₄O₁₆"], "about": "DFT in VASP at 0 K, in small ordered cells, from structures that the learned potential PET-MAD proposed. Each functional has its own relaxations. For such cells it has no check against measurements. A doped cell is one arrangement in one shape of cell, either of which can decide the sign of a change."}], "members": [{"member": "n = 0", "r²SCAN+rVV10": 10.4, "PBEsol": 11.2, "LDA": 10.4}, {"member": "n = 1 in 16 formula units, Mg₁₅BeO₁₆", "r²SCAN+rVV10": 10.3, "PBEsol": 11.1, "LDA": 10.3}, {"member": "n = 2 in 16 formula units, Mg₁₄Be₂O₁₆", "r²SCAN+rVV10": 10.1, "PBEsol": 10.8, "LDA": 10.1}, {"member": "n = 4 in 16 formula units, Mg₁₂Be₄O₁₆", "note": "As the cell repeats, its added Be atoms form endless rows of sites under 4 Å apart. Its own record lists a doubt.", "r²SCAN+rVV10": 9.63, "PBEsol": 10.2, "LDA": 9.58}], "agreement": {"margin": 0.3, "all methods": {"on_each_member's_sign": {"agree": 4, "disagree": 0}, "on_each_pair's_order": {"agree": 3, "disagree": 0, "too_close_to_tell": 3}}, "PBEsol against r²SCAN+rVV10": {"on_each_member's_sign": {"agree": 4, "disagree": 0}, "on_each_pair's_order": {"agree": 3, "disagree": 0, "too_close_to_tell": 3}, "mean_difference": 0.717, "mean_absolute_difference_as_percent_of_the_mean_size": 7.1, "mean_absolute_difference_in_changes_between_members_as_percent_of_their_mean_size": 31.5}, "LDA against r²SCAN+rVV10": {"on_each_member's_sign": {"agree": 4, "disagree": 0}, "on_each_pair's_order": {"agree": 3, "disagree": 0, "too_close_to_tell": 3}, "mean_difference": -0.0125, "mean_absolute_difference_as_percent_of_the_mean_size": 0.1, "mean_absolute_difference_in_changes_between_members_as_percent_of_their_mean_size": 6.0}}}, {"quantity": "the gap, in eV", "methods_and_checks": [{"for": ["n = 0"], "about": "DFT in VASP at 0 K, in small ordered cells, from structures that the learned potential PET-MAD proposed. Each functional has its own relaxations, but for the hybrids and any G₀W₀, which are on the r²SCAN+rVV10 structures. Of the checks against measurements that bear on such cells, HSE06 passed 1 and missed none, as the members' records say."}, {"for": ["n = 1 in 16 formula units, Mg₁₅BeO₁₆", "n = 2 in 16 formula units, Mg₁₄Be₂O₁₆", "n = 4 in 16 formula units, Mg₁₂Be₄O₁₆"], "about": "DFT in VASP at 0 K, in small ordered cells, from structures that the learned potential PET-MAD proposed. Each functional has its own relaxations, but for the hybrids and any G₀W₀, which are on the r²SCAN+rVV10 structures. Of the checks against measurements that bear on such cells, HSE06 passed 1 and missed none, as the members' records say. A doped cell is one arrangement in one shape of cell, either of which can decide the sign of a change."}], "members": [{"member": "n = 0", "r²SCAN+rVV10": 5.27, "PBEsol": 4.2, "LDA": 4.58, "HSE06": 6.18, "dielectric-dependent hybrid": 7.57, "G₀W₀": 7.27}, {"member": "n = 1 in 16 formula units, Mg₁₅BeO₁₆", "r²SCAN+rVV10": 5.15, "PBEsol": 4.12, "LDA": 4.49, "HSE06": 6.07, "dielectric-dependent hybrid": 7.44}, {"member": "n = 2 in 16 formula units, Mg₁₄Be₂O₁₆", "r²SCAN+rVV10": 5.14, "PBEsol": 4.12, "LDA": 4.48, "HSE06": 6.07, "dielectric-dependent hybrid": 7.44}, {"member": "n = 4 in 16 formula units, Mg₁₂Be₄O₁₆", "note": "As the cell repeats, its added Be atoms form endless rows of sites under 4 Å apart. Its own record lists a doubt.", "r²SCAN+rVV10": 5.21, "PBEsol": 4.22, "LDA": 4.56, "HSE06": 6.18, "dielectric-dependent hybrid": 7.57}], "agreement": {"margin": 0.02, "all methods": {"on_each_member's_sign": {"agree": 4, "disagree": 0}, "on_each_pair's_order": {"agree": 4, "disagree": 0, "too_close_to_tell": 2}}, "PBEsol against r²SCAN+rVV10": {"on_each_member's_sign": {"agree": 4, "disagree": 0}, "on_each_pair's_order": {"agree": 4, "disagree": 0, "too_close_to_tell": 2}, "mean_difference": -1.03, "mean_absolute_difference_as_percent_of_the_mean_size": 19.8, "mean_absolute_difference_in_changes_between_members_as_percent_of_their_mean_size": 55.6}, "LDA against r²SCAN+rVV10": {"on_each_member's_sign": {"agree": 4, "disagree": 0}, "on_each_pair's_order": {"agree": 4, "disagree": 0, "too_close_to_tell": 2}, "mean_difference": -0.665, "mean_absolute_difference_as_percent_of_the_mean_size": 12.8, "mean_absolute_difference_in_changes_between_members_as_percent_of_their_mean_size": 26.7}, "HSE06 against r²SCAN+rVV10": {"on_each_member's_sign": {"agree": 4, "disagree": 0}, "on_each_pair's_order": {"agree": 4, "disagree": 0, "too_close_to_tell": 2}, "mean_difference": 0.933, "mean_absolute_difference_as_percent_of_the_mean_size": 18.0, "mean_absolute_difference_in_changes_between_members_as_percent_of_their_mean_size": 42.2}, "dielectric-dependent hybrid against r²SCAN+rVV10": {"on_each_member's_sign": {"agree": 4, "disagree": 0}, "on_each_pair's_order": {"agree": 4, "disagree": 0, "too_close_to_tell": 2}, "mean_difference": 2.31, "mean_absolute_difference_as_percent_of_the_mean_size": 44.5, "mean_absolute_difference_in_changes_between_members_as_percent_of_their_mean_size": 46.7}}}]}